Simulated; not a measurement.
{"formula": "NaCeSe2", "space_group": "R-3m", "property": "infrared spectrum", "method": {"name": "r²SCAN+rVV10, from the harmonic vibrations at Γ and the Born charges, with those charges from Berry phases, and with the electronic permittivity in HSE06", "program": "dft", "known_error": "In our tests of r²SCAN on 200 measured infrared and Raman lines of 41 crystals, half of the frequencies were within 1.6% and nine in ten within 7%, soft ones worst, but no intensity was compared with a measurement; none of those tests was on a magnet."}, "notes": ["In our tests HSE06's electronic permittivity was 5% below the measured one in MnO, and 7 to 25% below PBEsol+U's in four oxides.", "By symmetry, the optical modes are A1g + Eg, seen in Raman spectra alone; and 2A2u + 2Eu, seen in infrared spectra alone.", "Only a few kinds of bond are examined in naming a mode's motion, so it may also stretch others.", "The lines are at their harmonic, transverse frequencies. Stability away from Γ wasn't calculated. Intensities are areas, averaged over directions and for a mole of the formula as it's written. A relative one has the largest as 100, and is null where symmetry forbids the line. Brackets give the direction of the field that is absorbed. Only the main shares of the kinetic energy are given.", "The remaining notes are on the crystal's structure and ground state.", "r²SCAN leaves the 4f electron of trivalent Ce at the Fermi level, which can make an insulator a metal. A partly filled 4f shell has several states in r²SCAN, and a calculation can end in one that is up to 0.1 eV per atom above the lowest.", "r²SCAN+rVV10 can choose the wrong magnetic order, or give one to a crystal that really has none."], "caution": "The crystal's structure or ground state is in some doubt; see the notes after the results.", "values": {"infrared_active_lines": 4, "strongest_line_cm-1": 141, "its_intensity_km_per_mol": 647, "total_intensity_km_per_mol": 930, "highest_polar_longitudinal_frequency_cm-1": 220, "lines": [{"frequency_cm-1": 114, "symmetry": "Eu (⊥ c)", "relative_intensity": 9, "raman_active": false, "kinetic_energy": "Na 54%, Ce 38%"}, {"frequency_cm-1": 123, "symmetry": "Eg", "relative_intensity": null, "raman_active": true, "kinetic_energy": "Se 100%"}, {"frequency_cm-1": 141, "symmetry": "Eu (⊥ c)", "relative_intensity": 100, "raman_active": false, "kinetic_energy": "Se 42%, Na 39%, Ce 19%", "motion": "stretches Na–Se and Ce–Se"}, {"frequency_cm-1": 148, "symmetry": "A2u (∥ c)", "relative_intensity": 34, "raman_active": false, "kinetic_energy": "Na 51%, Se 37%", "motion": "stretches Na–Se"}, {"frequency_cm-1": 153, "symmetry": "A1g", "relative_intensity": null, "raman_active": true, "kinetic_energy": "Se 100%"}, {"frequency_cm-1": 185, "symmetry": "A2u (∥ c)", "relative_intensity": 0, "raman_active": false, "kinetic_energy": "Ce 44%, Na 42%"}]}, "structure": {"cell": {"a": 4.301, "c": 20.525}, "sites": [["Na", "3a", 0, 0, 0], ["Ce", "3b", 0, 0, 0.5], ["Se", "6c", 0, 0, 0.2467]], "relaxed_in": "r²SCAN+rVV10", "starting_structure": "a calculated one from the Materials Project"}, "ground_state": {"method": "r²SCAN+rVV10", "program": "dft", "energy_above_hull_meV_per_atom": 0, "magnetic_order": "ferromagnetic", "kind_of_order_is_decided_in_this_method": false}, "notes_on_the_results": {"notes": ["The Born charges, as means over directions and each element's atoms, are 1.27 for Na, 3.52 for Ce and −2.40 for Se. A line's dipole needn't follow from the mean Born charges, since their principal values run from 2.08 to 4.25 for Ce and from −2.68 to −1.84 for Se.", "The remaining notes are on the crystal's structure and ground state.", "The magnetic order is undecided, since the lowest states are too close to rank with confidence.", "The gap depends on the order: in r²SCAN+rVV10 and on the same k-points, another state, with opposed spins and no net moment, has a gap that is 0.09 eV wider.", "Beside the open 4f shell of trivalent Ce, the gap in r²SCAN+rVV10 usually opens at the 4f levels, and one of this size was typically a third of HSE06's in our tests."]}, "run_times": {"this_property": ["r²SCAN+rVV10 finite-difference Γ-point phonons with their ground state (4 atoms, 196 k-points, spin-polarised): 3.2 min on 16 vCPUs (AMD EPYC).", "r²SCAN+rVV10 single point with Berry-phase polarisation (4 atoms, 9×9×9 k-mesh, spin-polarised): 53 s on 4 vCPUs (AMD EPYC).", "r²SCAN+rVV10 single point with Berry-phase polarisation, 4 runs (4 atoms, 9×9×9 k-mesh, spin-polarised): 49 to 57 s each on 16 vCPUs (AMD EPYC), summing to 3.5 min.", "HSE06 single point (4 atoms, 108 k-points, spin-polarised): 41 s on 16 vCPUs (AMD EPYC).", "HSE06 DFPT permittivity and Born charges with their ground state (4 atoms, 108 k-points, 144-point k-mesh for the field's response in a reduced basis, 400-point k-mesh for the sum of the electric susceptibility, 3×3×3 k-mesh for the exact exchange in that response, spin-polarised): 11 min on 32 vCPUs (AMD EPYC).", "Together these used 7.8 vCPU-hours."]}}